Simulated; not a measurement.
{"formula": "LiAcTeO5", "space_group": "C2/c", "property": "band gap", "method": {"name": "HSE06, without phonons or spin–orbit coupling, but for the values that name the coupling", "program": "dft", "known_error": "In our tests on crystals other than halides to which it gave 4 to 6 eV, HSE06 missed 14 measured band gaps by 0.4 eV on average, nearly always too narrow, and 28 edges of absorption by as much, either way."}, "notes": ["The change that spin–orbit coupling makes to the gap is from HSE06 made self-consistent with it.", "Coordinates of k are in the reciprocal axes of the conventional cell."], "values": {"band_gap_eV": 4.55, "gap_type": "indirect", "valence_top_at": "zone-boundary point k = (0.5, 0.5, 0)", "conduction_bottom_at": "Γ", "least_direct_gap_eV": 4.7, "least_direct_gap_at": "Γ", "band_gap_with_spin_orbit_eV": 4.54, "least_direct_gap_with_spin_orbit_eV": 4.68}, "structure": {"cell": {"a": 6.459, "b": 9.505, "c": 7.255, "beta": 106.82}, "sites": [["Li", "4e", 0, 0.3087, 0.25], ["Ac", "4e", 0, 0.6545, 0.25], ["Te", "4a", 0, 0, 0], ["O", "4e", 0, 0.9272, 0.25], ["O", "8f", 0.0942, 0.1848, 0.0867], ["O", "8f", 0.2018, 0.444, 0.4464]], "relaxed_in": "r²SCAN", "starting_structure": "a calculated one from the Alexandria database"}, "ground_state": {"method": "r²SCAN", "program": "dft", "energy_above_hull_meV_per_atom": 0, "band_gap_eV": 3.44, "band_gap_with_spin_orbit_eV": 3.44, "magnetic_order": "none"}, "run_times": {"this_property": ["HSE06 single point with band energies, 2 runs (16 atoms): 13 s (18 k-points, bands at 1 k-point) and 19 s (24 k-points, bands at 2 k-points) on 16 vCPUs (Intel Xeon).", "HSE06+SOC single point with band energies (16 atoms, 18 k-points, bands at 1 k-point): 4.2 min on 32 vCPUs (Intel Xeon).", "Together these used 2.4 vCPU-hours."]}}